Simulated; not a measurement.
{"material": "amorphous C₈₁H₁₉ at 2.482 g/cm³", "family": "covalent amorphous films", "design": {"base": "C", "second": "H", "second_percent": 19, "third": null, "third_percent": 0, "fourth": null, "fourth_percent": 0, "packing": 81}, "nominal_atomic_percent": {"C": 81.0, "H": 19.0}, "method": "One cell of this glass, which learned potentials quenched from the melt and DFT then relaxed. One cell's values scatter about the glass's. Springs hindered gas molecules from forming while it was hot, and where there is Si they also hinder any O from bonding to C or H. The density is an input. So fast a quench leaves far more dangling bonds than a real film has, and the composition may really crystallise or unmix. VASP then calculated the cells in r²SCAN+rVV10 at one k-point, without spin. A cell counts as relaxed if no force is over 0.15 eV/Å. A learned potential proposes how the ions follow a strain or a field, and directions in which it slides are pinned. That can leave one cell's modulus a fifth too high. The moduli are Voigt's averages, an upper bound. Neighbours are counted within 0.4 Å of the sum of their covalent radii but not across four-membered rings, and their means are over the atoms other than hydrogen. The mean bond length averages each kind of bond's median, and leaves out bonds to hydrogen. The formation energy is from the elements' crystals and molecules, whose runs had their own cutoff and k-meshes, with no correction. The electrons' responses are plain r²SCAN's. The spectrum is of independent electrons on a finer mesh, with the empty bands raised by HSE06's shift. The index is at 633 nm, from ε∞ in a finite field, with that spectrum's dispersion. A defect's absorption can pull a cell's index below √ε∞.", "check_against_measurements": {"summary": "Against measurements on deposited films, at their measured densities, this method's mean error, and its root-mean-square error in a change, were: Young's modulus 15% high and 31% (9 cases, and 4 with no value); index 31% high and 76% (10 cases, and 7 with no value); dielectric constant κ 4% low and 23% (13 cases, and 1 with no value). Over amorphous materials of all sorts, they were 1% high and 2% for 50 bond lengths, and 1% high and 13% for 53 coordination numbers. The index did no better than predicting no change. No formation energy or thermal conductivity was compared.", "properties": {"Young's modulus": {"bar": "missed, with an error in a change of 31%, against a bar of 22% and 143% for predicting no change", "least_change_taken_as_resolved": "37%"}, "dielectric constant κ": {"bar": "missed, with an error in a change of 23%, against a bar of 15% and 40% for predicting no change", "least_change_taken_as_resolved": "27%"}, "mean bond length": {"bar": "missed, with an error in a change of 2.7% among films, against a bar of 2% and 22% for predicting no change", "least_change_taken_as_resolved": "4%"}, "mean coordination number": {"bar": "missed, with an error in a change of 13% (15% among films), against a bar of 10% and 69% for predicting no change", "least_change_taken_as_resolved": "17%"}}, "failed": {"refractive index": "an error in a change of 76%, against a bar of 3.5% and 18% for predicting no change"}}, "atoms_in_the_cell": {"C": 94, "H": 22}, "density_g_per_cm3": 2.482, "youngs_modulus_gpa": 369.146, "mean_coordination": 3.404, "mean_bond_length_angstrom": 1.486, "formation_energy_ev_per_atom": 0.425, "pressure_gpa": 5.453, "bulk_modulus_gpa": 227.219, "shear_modulus_gpa": 150.154, "hse06_gap_between_levels_at_gamma_ev": 0.377, "failures": ["It gave no response to a field. Its gap in r²SCAN is under 0.25 eV, which is too narrow for a finite field."], "structure_from_the_learned_potential": {"cubic_cell_side_angstrom": 9.166, "positions_angstrom": {"C": [[7.674, 1.688, 3.402], [1.552, 3.334, 7.049], [4.959, 5.641, 5.768], [1.074, 2.98, 8.39], [0.761, 8.36, 1.531], [3.075, 1.523, 7.246], [8.852, 0.087, 8.28], [4.001, 0.921, 0.238], [8.117, 8.875, 5.968], [3.771, 4.636, 7.694], [3.703, 2.612, 1.941], [7.284, 7.71, 3.825], [5.043, 3.371, 1.567], [5.465, 1.546, 4.485], [2.883, 6.822, 2.063], [6.991, 4.466, 2.931], [6.242, 2.12, 3.51], [2.062, 3.738, 4.577], [1.118, 5.338, 2.515], [0.341, 6.613, 6.865], [3.472, 7.386, 8.929], [2.669, 2.284, 4.971], [8.162, 5.534, 1.022], [1.778, 7.819, 2.282], [5.845, 3.441, 2.889], [4.307, 1.344, 6.518], [2.666, 7.674, 4.557], [0.318, 8.597, 3.978], [3.62, 6.617, 3.739], [3.776, 8.132, 6.632], [8.666, 6.16, 7.894], [8.806, 8.79, 2.463], [3.36, 9.06, 4.431], [2.039, 5.669, 1.444], [8.369, 1.106, 2.144], [7.108, 2.671, 6.533], [4.823, 4.735, 0.85], [1.133, 1.167, 0.747], [6.82, 1.346, 7.291], [7.318, 5.906, 7.375], [6.086, 5.456, 7.962], [6.117, 6.309, 5.329], [9.147, 0.18, 6.771], [5.706, 0.309, 5.269], [5.381, 1.338, 7.656], [3.049, 1.587, 8.583], [1.388, 7.558, 3.684], [4.291, 2.252, 5.271], [4.102, 1.234, 1.527], [8.386, 7.983, 4.823], [3.832, 5.513, 4.905], [2.33, 1.043, 4.142], [0.746, 9.097, 0.231], [7.447, 1.308, 0.86], [6.769, 0.075, 6.351], [0.97, 0.873, 5.998], [4.943, 0.144, 8.561], [5.938, 5.414, 0.168], [7.565, 7.944, 2.537], [1.955, 2.203, 0.112], [0.341, 4.147, 2.314], [0.244, 5.53, 4.692], [6.062, 7.07, 4.167], [0.304, 3.659, 6.288], [2.517, 4.444, 0.712], [8.15, 4.568, 2.0], [4.309, 9.135, 5.677], [0.888, 6.129, 3.587], [1.002, 3.007, 2.019], [1.712, 6.963, 7.083], [3.929, 7.302, 1.16], [8.749, 2.736, 8.322], [4.133, 8.18, 7.975], [2.364, 3.098, 1.305], [1.355, 6.143, 0.203], [0.473, 1.752, 1.802], [6.882, 6.247, 0.884], [4.965, 5.156, 7.105], [9.158, 5.893, 0.011], [7.973, 1.33, 8.553], [8.417, 3.166, 6.949], [2.184, 6.842, 8.459], [3.676, 4.555, 9.077], [2.885, 4.611, 5.437], [6.575, 7.376, 1.564], [4.952, 7.118, 3.311], [2.641, 7.489, 6.116], [1.036, 0.569, 4.66], [7.322, 6.185, 6.043], [5.117, 7.463, 1.923], [2.016, 1.934, 6.346], [0.622, 4.237, 5.016], [8.706, 6.564, 5.573], [2.743, 4.273, 6.782]], "H": [[8.249, 3.407, 9.036], [7.4, 4.407, 3.938], [8.191, 8.391, 8.357], [6.612, 0.639, 0.987], [7.832, 0.985, 4.215], [3.625, 2.695, 3.012], [6.311, 3.371, 6.787], [8.268, 2.56, 3.697], [7.077, 2.307, 1.026], [5.179, 2.263, 8.199], [4.512, 5.365, 1.678], [5.777, 8.899, 9.113], [4.639, 3.257, 5.478], [6.482, 5.417, 2.876], [6.353, 8.422, 6.956], [7.083, 2.568, 5.465], [2.327, 1.176, 3.071], [5.125, 3.889, 3.587], [2.271, 3.968, 3.552], [4.003, 9.017, 3.564], [4.813, 0.726, 2.154], [5.547, 2.763, 0.838]]}}, "structure_relaxed_by_dft": {"cubic_cell_side_angstrom": 9.166, "positions_angstrom": {"C": [[7.687, 1.685, 3.403], [1.524, 3.353, 7.042], [4.951, 5.643, 5.781], [1.015, 2.84, 8.291], [0.759, 8.357, 1.524], [3.072, 1.524, 7.221], [8.859, 0.105, 8.276], [3.961, 0.921, 0.237], [8.124, 8.863, 5.997], [3.792, 4.614, 7.716], [3.658, 2.681, 1.872], [7.287, 7.732, 3.833], [5.044, 3.359, 1.546], [5.486, 1.509, 4.49], [2.911, 6.845, 2.095], [6.966, 4.449, 2.957], [6.238, 2.082, 3.503], [2.072, 3.733, 4.58], [1.118, 5.359, 2.537], [0.356, 6.596, 6.864], [3.472, 7.356, 8.923], [2.678, 2.277, 4.959], [8.179, 5.524, 1.025], [1.776, 7.819, 2.269], [5.827, 3.405, 2.886], [4.311, 1.341, 6.514], [2.683, 7.69, 4.546], [0.315, 8.605, 3.951], [3.619, 6.645, 3.731], [3.79, 8.128, 6.634], [8.689, 6.111, 7.907], [8.809, 8.804, 2.46], [3.371, 9.069, 4.432], [2.106, 5.705, 1.557], [8.381, 1.111, 2.144], [7.071, 2.653, 6.527], [4.862, 4.732, 0.883], [1.16, 1.164, 0.755], [6.8, 1.33, 7.305], [7.33, 5.917, 7.392], [6.098, 5.449, 7.966], [6.109, 6.339, 5.346], [9.166, 0.172, 6.775], [5.736, 0.237, 5.255], [5.359, 1.335, 7.667], [3.028, 1.574, 8.549], [1.392, 7.574, 3.681], [4.305, 2.246, 5.27], [4.03, 1.268, 1.522], [8.397, 7.993, 4.82], [3.808, 5.524, 4.924], [2.352, 1.044, 4.119], [0.752, 9.11, 0.23], [7.444, 1.342, 0.883], [6.764, 0.045, 6.391], [0.987, 0.837, 5.971], [4.925, 0.143, 8.577], [5.955, 5.427, 0.173], [7.574, 7.955, 2.54], [1.915, 2.203, 0.057], [0.337, 4.172, 2.358], [0.226, 5.547, 4.694], [6.052, 7.128, 4.193], [0.282, 3.654, 6.255], [2.487, 4.585, 0.659], [8.151, 4.586, 2.059], [4.314, 9.142, 5.695], [0.882, 6.155, 3.608], [0.991, 3.038, 1.973], [1.743, 6.935, 7.081], [3.958, 7.294, 1.147], [8.72, 2.681, 8.269], [4.144, 8.167, 7.97], [2.307, 3.179, 1.193], [1.476, 5.849, 0.181], [0.497, 1.759, 1.809], [6.914, 6.261, 0.867], [4.986, 5.129, 7.099], [0.013, 5.798, 0.021], [7.942, 1.327, 8.557], [8.389, 3.132, 6.895], [2.225, 6.782, 8.459], [3.726, 4.627, 9.097], [2.875, 4.611, 5.457], [6.601, 7.389, 1.556], [4.964, 7.125, 3.298], [2.654, 7.476, 6.107], [1.037, 0.575, 4.621], [7.315, 6.218, 6.055], [5.141, 7.468, 1.915], [2.018, 1.9, 6.313], [0.625, 4.245, 5.009], [8.693, 6.584, 5.569], [2.729, 4.27, 6.812]], "H": [[8.269, 3.408, 8.978], [7.347, 4.395, 3.981], [8.22, 8.388, 8.385], [6.573, 0.719, 1.048], [7.87, 1.006, 4.231], [3.533, 2.794, 2.939], [6.303, 3.369, 6.839], [8.252, 2.587, 3.678], [7.124, 2.366, 1.044], [5.167, 2.264, 8.21], [4.57, 5.331, 1.745], [5.777, 8.92, 9.122], [4.655, 3.256, 5.452], [6.444, 5.396, 2.893], [6.333, 8.397, 7.001], [6.971, 2.555, 5.46], [2.367, 1.194, 3.05], [5.094, 3.842, 3.579], [2.295, 3.96, 3.558], [4.03, 9.035, 3.568], [4.75, 0.796, 2.174], [5.539, 2.735, 0.817]]}}, "run_times": ["melt and quenches on learned NEPs in LAMMPS, and an anneal on PET-MAD-S 1.6, 6 runs (115 to 116 atoms): 3,745 to 4,120 s each on 4 vCPUs (Intel Xeon).", "r²SCAN+rVV10 relaxation in VASP, 6 runs (115 to 116 atoms): 248 to 617 s each on 16 vCPUs (AMD EPYC, Intel Xeon).", "a step, with no result, 4 runs: 31 to 1,922 s each on 16 vCPUs (AMD EPYC, Intel Xeon).", "r²SCAN+rVV10 elastic constants in VASP, 6 runs (115 to 116 atoms): 411 to 859 s each on 16 vCPUs (AMD EPYC, Intel Xeon).", "HSE06 levels in VASP, 4 runs (115 to 116 atoms): 72 to 111 s each on 16 vCPUs (AMD EPYC, Intel Xeon).", "r²SCAN optical spectrum in VASP, 4 runs (115 to 116 atoms): 190 to 361 s each on 16 vCPUs (AMD EPYC, Intel Xeon)."]}